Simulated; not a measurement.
{"formula": "Ba2Mg2CuP3", "space_group": "P6_3/mmc", "property": "Bader charges", "method": {"name": "r²SCAN, with Bader's analysis of the density", "program": "our DFT code", "known_error": "In our tests on over 100 crystals, our DFT code's and VASP's mean charges of an element differed by 0.01 e in the median, and by about 0.3 e at most, in perchlorates, where our DFT code's match a calculation with all the electrons."}, "notes": ["Sites are numbered by element in the order of the structure's list, and are given only where an element's atoms differ by 0.05 e or more.", "A Bader charge is not an oxidation state: in a salt it's usually smaller, and in an alloy it also counts how the atoms share the space.", "Our own script averages the atoms' charges, and gives any maximum of the density on a bond between two like atoms of a non-metal or metalloid to those atoms."], "structure": {"cell": {"a": 4.305, "c": 24.349}, "sites": [["Ba", "4e", 0, 0, 0.1573], ["Mg", "4f", "1/3", "2/3", 0.5384], ["Cu", "2c", "1/3", "2/3", 0.25], ["P", "2d", "1/3", "2/3", 0.75], ["P", "4f", "1/3", "2/3", 0.0699]], "relaxed_in": "r²SCAN", "starting_structure": "a calculated one, made by putting other elements into a structure from the Materials Project or the Crystallography Open Database and relaxing it with the learned potential PET-OMat"}, "values": {"mean_charges_e": {"Ba": 1.33, "Mg": 1.6, "Cu": 0.0, "P": -1.96}, "charges_of_unlike_sites_e": {"P1": -1.33, "P2": -2.27}, "mean_basin_volumes_Å3": {"Ba": 26.7, "Mg": 6.7, "Cu": 17.8, "P": 36.9}}, "ground_state": {"method": "r²SCAN", "program": "our DFT code", "energy_above_hull_meV_per_atom": 7, "magnetic_order": "none"}, "notes_on_the_results": {"notes": ["The remaining notes are on the crystal's structure and ground state.", "At its size, the gap in r²SCAN is typically 20 to 40% too narrow, by our tests, and can be under half the real one."]}, "run_times": {"this_property": ["Our DFT code, r²SCAN single point with Bader charges (16 atoms, 162 k-points): 23 s on 4 vCPUs (AMD EPYC)."]}}